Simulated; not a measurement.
{"material": "amorphous Zn₄₆Mg₂₈Hf₂₁In₅ oxide", "nominal_atomic_percent": {"Hf": 9.4, "In": 2.24, "Mg": 12.53, "O": 55.26, "Zn": 20.58}, "how_its_cells_were_made": "The learned potential PET-MAD-S 1.6 cooled 6 melts of about 100 atoms (starting temperature 3500 to 4300 K) at 78 to 95 K/ps, with its pressure corrected to DFT's, to 45% of their starting temperature, and then to 300 K in a few ps. VASP, in r²SCAN+rVV10 without spin, then relaxed each glass's atoms and volume at 0 K. Springs kept the hot anions from pairing. So fast a quench leaves more disorder than a real glass has, and the composition may really crystallise or unmix.", "cell": "Number 6 of 6. One cell's values scatter about the glass's.", "atoms_in_the_cell": {"Hf": 9, "In": 4, "Mg": 12, "O": 56, "Zn": 20}, "structure": {"method": "A learned potential's quench, last relaxed in r²SCAN+rVV10 by our DFT code.", "cubic_cell_side_angstrom": 10.726, "positions_angstrom": {"Hf": [[3.18, 10.64, 4.65], [7.58, 9.28, 7.95], [8.13, 10.21, 2.51], [7.26, 4.84, 6.22], [10.29, 5.13, 4.57], [4.75, 0.27, 7.61], [6.32, 2.41, 1.76], [9.34, 1.81, 7.22], [7.61, 4.17, 9.44]], "In": [[0.74, 8.27, 2.7], [10.18, 6.64, 7.62], [7.96, 7.79, 4.83], [10.26, 9.49, 10.6]], "Mg": [[7.68, 1.06, 9.83], [0.8, 0.7, 2.38], [5.55, 8.26, 2.63], [5.24, 6.54, 8.92], [4.38, 3.41, 6.75], [8.35, 6.99, 10.06], [5.55, 5.5, 4.03], [8.93, 2.35, 3.96], [3.3, 7.41, 0.18], [7.98, 4.79, 2.5], [1.69, 1.26, 9.83], [2.39, 9.31, 8.46]], "O": [[4.83, 0.77, 5.54], [2.39, 1.2, 3.38], [0.72, 1.86, 0.8], [8.63, 0.31, 8.28], [5.92, 4.14, 2.53], [5.61, 4.14, 5.47], [6.57, 2.65, 10.44], [9.41, 8.67, 3.34], [8.35, 2.92, 1.98], [1.31, 9.52, 4.42], [5.11, 2.13, 8.03], [6.87, 9.38, 3.99], [0.01, 3.2, 4.58], [8.84, 9.12, 6.26], [9.0, 6.25, 5.9], [4.52, 6.55, 2.76], [8.31, 3.55, 7.41], [6.75, 7.82, 9.16], [1.85, 7.02, 1.43], [0.6, 2.46, 8.11], [7.18, 6.59, 3.13], [6.36, 6.69, 5.7], [0.98, 9.81, 1.36], [1.03, 8.02, 7.36], [5.93, 9.4, 6.79], [0.02, 0.49, 6.39], [3.24, 4.75, 7.81], [4.48, 8.78, 0.84], [9.3, 5.46, 9.12], [2.67, 2.6, 6.01], [9.8, 7.56, 0.61], [3.4, 7.17, 5.7], [9.07, 2.64, 9.67], [8.32, 4.27, 4.49], [2.29, 4.17, 2.8], [8.74, 0.18, 0.58], [7.19, 8.81, 1.34], [3.51, 7.73, 8.87], [2.94, 2.77, 10.29], [4.35, 5.77, 10.5], [8.24, 1.38, 5.61], [4.81, 1.23, 1.14], [6.28, 10.53, 9.14], [1.0, 6.66, 4.09], [4.13, 9.5, 3.44], [0.6, 5.31, 6.47], [9.83, 5.54, 2.56], [6.94, 1.03, 3.05], [9.75, 0.61, 3.25], [9.3, 8.36, 8.8], [6.39, 5.11, 8.17], [1.12, 4.77, 10.48], [3.39, 0.25, 9.13], [7.38, 5.45, 0.31], [0.77, 10.28, 9.15], [2.89, 10.27, 6.71]], "Zn": [[1.64, 7.89, 5.47], [8.53, 7.31, 2.02], [6.63, 0.42, 4.97], [1.62, 3.87, 7.08], [9.58, 2.11, 0.82], [5.98, 9.13, 10.5], [2.69, 6.03, 2.97], [1.72, 1.17, 6.91], [3.97, 10.4, 1.7], [4.59, 1.85, 9.97], [0.27, 5.91, 1.02], [4.99, 8.02, 5.93], [5.48, 5.56, 1.25], [10.12, 10.21, 4.85], [10.48, 9.62, 7.55], [3.03, 4.58, 9.73], [2.78, 6.58, 7.44], [1.97, 3.35, 1.16], [1.95, 2.94, 4.2], [10.62, 3.84, 9.41]]}}, "density": {"method": "The volume that VASP's r²SCAN+rVV10 gave after the learned potential's quench.", "known_error": "It was 4% from the measured density (root mean square) in 45 oxide glasses and dense films.", "g_per_cm3": 6.14}, "thermal_conductivity": {"method": "Calculated by the harmonic theory of Allen and Feldman, in r²SCAN+rVV10 without spin, by our plane-wave PAW DFT code. That relaxed the cell's atoms again at its volume, to 0.003 eV/Å, and found its force constants by perturbation theory, at 500 eV and Γ. They were interpolated to 4×4×4 wavevectors, with the long-ranged forces of the Born charges. A mode's diffusivity sums its couplings to the others by the heat flux, and we gave that sum's delta function a Gaussian's standard deviation of 1.1 meV, which is four spacings of the lower half of the modes. The modes have Bose–Einstein statistics, and the structure is frozen at every temperature. Anharmonicity, the long free paths of sound waves, any electrons' heat and a film's interfaces are left out.", "known_error": "It usually reads low, and it failed its check on films. For about 55 bulk oxide glasses at room temperature, it gave a median 0.8 of the measured value, and 0.65 to 1.1 for eight in ten. About a quarter of those were measured as diffusivities, which we multiplied by our own heat capacities. For 19 oxide and nitride films the median was 0.8 too, but that range was 0.5 to 1.6, and it predicted the changes between one laboratory's films no better than assuming none. In–Zn and In–Ga–Zn oxides read 0.45 to 0.75, and no oxide of Hf or Zr could be checked. Other temperatures are nearly unchecked, and the cold values can be much lower still, as Si₃N₄'s was at 100 K.", "at_300_k_w_per_m_k": 0.789, "along_x_y_and_z_at_300_k_w_per_m_k": [0.719, 0.825, 0.823], "by_temperature_w_per_m_k": {"100 K": 0.416, "150 K": 0.561, "200 K": 0.665, "250 K": 0.738, "300 K": 0.789, "400 K": 0.851, "500 K": 0.884, "600 K": 0.904}}, "dielectric_response": {"method": "Perturbation theory in r²SCAN+rVV10 by our DFT code, on a shifted 2×2×2 mesh, with the ions' part from the harmonic modes at Γ. One soft mode can dominate that part in a cell.", "known_error": "These weren't themselves checked against measurements. In 356 oxide cells both constants were a median 2% above those of a method in VASP, whose static constant erred by about 25% against measured oxides. That one was 1.6 to 1.8 times too high for five of nine films with much La or Zr, and only 0.4 to 0.6 of the four highest measured constants, those of Nb₂O₅, SrTa₂O₆, LaLuO₃ and a bismuth borate.", "electronic_dielectric_constant": 3.84, "static_dielectric_constant": 13.7, "mean_born_charges_e": {"Hf": 4.48, "In": 3.11, "Mg": 2.07, "O": -2.13, "Zn": 2.07}}, "run_times": ["r²SCAN+rVV10 relaxation, perturbation theory with a field and Allen–Feldman sums in our DFT code (101 atoms): 651 s on 16 vCPUs (AMD EPYC)."]}